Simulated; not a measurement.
{"formula": "BaGeSiS4", "space_group": "P2_1/m", "property": "point defect", "of": {"defect": "N on S's site", "site": ["S", "4f", 0.2857, 0.5049, 0.5933]}, "method": {"name": "HSE06 supercell at one k-point, with the atoms held where r²SCAN+rVV10 left them after a search in PBEsol, and corrected for its size", "program": "VASP 6.6.1, with our DFT code for the band gap and the permittivities, and pydefect 0.10.1 for the correction", "known_error": "Only two deep acceptors' levels were checked, which were 0.06 and 0.13 eV deeper than measured; it binds localised holes less deeply than our study in r²SCAN, by up to 2 eV in the widest gaps."}, "notes": ["Only the nearest neighbours are listed, so longer bonds may be left out.", "The remaining notes are on the crystal's structure and ground state.", "The gap in r²SCAN+rVV10 is typically 20 to 30% too narrow, by our tests."], "caution": "Some of these results are doubtful; see the notes after them.", "structure": {"cell": {"a": 7.4, "b": 6.544, "c": 7.726, "beta": 108.05}, "sites": [["Ba", "2e", 0.0119, 0.25, 0.2468], ["Ge", "2e", 0.4877, 0.25, 0.2361], ["Si", "2e", 0.3089, 0.25, 0.7722], ["S", "2e", 0.0718, 0.25, 0.8645], ["S", "2e", 0.585, 0.25, 0.9694], ["S", "4f", 0.2857, 0.5049, 0.5933]], "relaxed_in": "r²SCAN+rVV10", "starting_structure": "a calculated one from the Alexandria database"}, "values": {"host_band_gap_eV": 3.4, "stable_charges": [1, -1], "transition_levels": [{"charges": "+1/-1", "above_valence_band_eV": 1.17, "below_conduction_band_eV": 2.23}]}, "ground_state": {"method": "r²SCAN+rVV10", "program": "our DFT code", "energy_above_hull_meV_per_atom": 30, "magnetic_order": "none"}, "notes_on_the_results": {"notes": ["Charges from +1 to −1 were calculated, in a supercell of 56 atoms whose images lie 11.0 Å apart. There, at one k-point, VASP relaxed ten defect structures with PBEsol, and then, with r²SCAN+rVV10, the best at each charge that the defect held. A relaxation stops, often at its first step in the second functional, once it is predicted to gain under 4 meV more in the first or 8 meV in the second, and that gain is counted. One that runs out of steps may have up to 50 meV left. The size correction (after Kumagai and Oba) uses a static permittivity of 7.6 to 13.4 by axis. Of three sites it is on the one that is lowest at a charge of −1, by 0.24 and 1.19 eV in PBEsol. Its other charges were started only there, and on another site its levels may differ.", "VASP then ran HSE06 on four of the defect's structures and on the perfect cell, with the atoms held. Those are the states that were stable in r²SCAN or might become so, and the hybrid hasn't tested any other charge. The valence-band top is the perfect cell's highest level, moved by r²SCAN's step from its k-point to the true top, and the gap of 3.4 eV is HSE06's by our DFT code.", "As the Fermi level rises through the gap, the defect's charge goes from +1 to −1. (+1/−1) lies 1.17 eV above the valence-band top and 2.23 eV below the conduction-band bottom. It takes more than one electron at once (negative U), and there the charge 0 lies 0.20 eV higher.", "Counting from the valence-band top, the study from r²SCAN+rVV10's energies, in the same gap, has (+1/0) unsettled at 0.88 eV; (0/−1) at 1.16 eV.", "At a charge of −1, it has 1 Si at 1.69 Å and 1 Ge at 1.87 Å, where S had 1 Si at 2.14 Å and 1 Ge at 2.40 Å, and lies 0.4 Å off the site. At a charge of +1, it has 1 Si at 1.71 Å and 1 Ge at 1.79 Å, where S had 1 Si at 2.14 Å and 1 Ge at 2.40 Å, and lies 0.6 Å off the site, and one S atom has moved 1.6 Å towards the defect's site.", "The study in r²SCAN traps a hole 1.16 eV from the valence-band top, at a charge of 0. Methods can differ by half an eV or more on such a carrier, even on one structure.", "At a charge of +1 at least one starting structure didn't settle, or rearranged the whole cell, and is left out.", "HSE06 often makes so wide a gap too narrow, by a few tenths of an eV or, in the widest, by over 2 eV, so levels may lie further from one edge or both than is given, and one just inside the true gap may be missed."]}, "run_times": {"this_property": ["Our DFT code, r²SCAN single point (14 atoms, 24 k-points): 8 s on 4 vCPUs (Intel Xeon).", "Our DFT code, r²SCAN single point (14 atoms, 120 k-points): 7 s on 16 vCPUs (Intel Xeon).", "Our DFT code, r²SCAN single point with band energies, 2 runs (14 atoms, 24 k-points): 7 s (bands at 40 k-points) and 20 s (bands at 85 k-points) on 16 vCPUs (Intel Xeon).", "Our DFT code, r²SCAN single point with band energies, 3 runs (14 atoms): from 15 s (24 k-points, bands at 20 k-points) to 22 s (24 k-points, bands at 36 k-points) on 4 vCPUs (Intel Xeon), summing to 54 s.", "Our DFT code, HSE06 single point with band energies (14 atoms, 24 k-points, bands at 4 k-points): 6.1 min on 16 vCPUs (Intel Xeon).", "Our DFT code, r²SCAN DFPT Γ-point phonons, permittivity and Born charges with their ground state (14 atoms, 40 k-points, 144-point k-mesh for the field's response in a reduced basis): 6.1 min on 16 vCPUs (Intel Xeon).", "pydefect, finite-size charge corrections, 16 runs: 2 to 3 s each on 4 vCPUs (Intel Xeon), summing to 36 s.", "Its runs, timed or not, include those on the perfect crystal, and the semilocal search for the defect's structures."]}}